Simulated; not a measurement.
{"material": "amorphous SiO₂/largely crystalline HfO₂ with an oxide layer of 50% Dy and 50% Gd, at 3.6×10¹⁴ cations/cm²", "family": "thinner and thicker dipole layers between amorphous silica and largely crystalline hafnia", "design": {"dopant": "Dy", "codopant": "Gd", "share": 50, "cations": 4}, "added_cations_1e14_per_cm2": {"Dy": 1.81, "Gd": 1.81}, "method": "Learned potentials made this structure. NEP89 quenched the two films, and PET-MAD relaxed them, and then, with every mass set to 25 u, melted the middle of the stack at 5000 K, held it at 3200 K for 4.5 ps, cooled it to 1400 K in 9 ps and then to 100 K, and relaxed it. r²SCAN in VASP at 420 eV (PAW, Γ point, dipole correction) then relaxed it for up to 12 steps, towards 0.12 eV/Å. Atoms tagged 0 stayed where the potentials put them, and those tagged 2 moved as one body. A threshold shift is the vacuum step of a blank, which is the same stack with a layer of HfO₂, less this stack's. The learned potential is poor for open 4f shells, so it melted Y in place of Dy, and only the DFT relaxation tells the two apart. There Dy is trivalent, with its 4f electrons held in the core, so their levels are left out of the gap. The learned potential is poor for open 4f shells, so it melted Y in place of Gd, and only the DFT relaxation tells the two apart. There Gd is trivalent, with its 4f electrons held in the core, so their levels are left out of the gap. Our DFT code has no PAW file of Eu, Gd or Yb with 4f in the core, so VASP calculated these cells. The undoped ones are our DFT code's. The blank's layer has as many cations as this one. What HSE06 adds to the blank is taken from a blank with eight. No cell was tested for whether bonds still join the silica to the hafnia.", "check_against_measurements": "At this dose the method failed its check. With La, Al and Y, mean shifts from the blank were 0.165 V off, where predicting no shift gives 0.166, though the three came out in the measured order. From the stack with no layer, which wasn't the check's zero, they were 0.05 V off. The measured values were interpolated or scaled from other doses, and the other elements and quantities are unchecked at this one. Measured with Dy alone, in other stacks: about −0.25 V from a 1 nm cap, of which an unknown share reached the interface (Van Elshocht et al., Journal of Vacuum Science and Technology B 27, 209, 2009). Measured with Gd alone, in other stacks: about −0.35 V from a cap of unknown dose, though +0.11 V without the gate's silicon overlayer (Caraveo-Frescas et al., Applied Physics Letters, 2012).", "limits": "There is no silicon channel, gate metal or fixed charge, and the layer was put at the interface by hand. The potentials have no explicit long-range electrostatics. PET-MAD's energies favour large dipoles more than r²SCAN's do, so it probably exaggerates differences between layers. The slab's free faces can set its gap. The melt's height is fixed by an assumed volume for each oxide, which the added thickness mostly repeats.", "note": "This is one small glass. Its step scatters from glass to glass by 0.6 to 1.2 V, depending on the layer, so only the mean of many is a prediction. A state's shares are of its weight inside VASP's PAW spheres, and another division would give other shares.", "caution": "Some of these results are doubtful; see the notes after them.", "zero_of_the_shifts": "The blank only adds HfO₂ to HfO₂, which should shift nothing, yet its vacuum step lies 0.21 ± 0.05 V from that of the stack with no layer, for an unknown cause. So the zero of these shifts is unsure by about that much, and those from the blank were mostly more negative than the measured ones.", "threshold_shift_of_all_cells_V": {"mean": -0.305, "standard_error": 0.072, "cells": 127, "mean_from_the_stack_with_no_layer": -0.09}, "r2SCAN": {"vacuum_step_hafnia_less_silica_eV": -1.272, "slab_gap_eV": 4.434, "highest_filled_state_shares": {"Si": 0.0, "O": 0.89, "Hf": 0.1, "Dy": 0.0, "Gd": 0.01}, "lowest_empty_state_shares": {"Si": 0.0, "O": 0.2, "Hf": 0.71, "Dy": 0.0, "Gd": 0.08}, "threshold_shift_V": -0.066, "largest_force_left_eV_per_angstrom": 0.073, "dopants": {"Dy": {"effective_coordination_number": 4.4, "oxygen_bond_angstrom": 2.201, "share_of_its_oxygens_on_Si": 0.3, "share_of_its_oxygens_on_Hf": 0.8}, "Gd": {"effective_coordination_number": 5.31, "oxygen_bond_angstrom": 2.306, "share_of_its_oxygens_on_Si": 0.27, "share_of_its_oxygens_on_Hf": 0.82}}, "Si_O_Si_bridges": 44, "oxygens_on_one_Si": 9, "O_O_bonds": 0}, "structure_from_the_learned_potentials": {"cell_angstrom": [10.5, 10.5, 28.0], "elements": "Si O O O O Si Si O O O Si O Si O O Si Si O Si Si O O O O O O O Si O O Si O O O O O O O Si O Si Si O O Si O Si O O O O Si O O O O Si O O O Si O O Si O O Si O O Si Si Si O O O O Hf O O Hf Hf O O O O O Hf O O O O O Hf O O O Hf O O O O O O Hf O O Hf Hf Hf O O O O O Hf O O Hf Hf Hf O O Hf O O Hf O O O O Hf Hf O O Hf O Hf O Hf Hf O Hf Hf O Dy Gd O O O O O Dy O Gd", "tags": "1111101001001000110101010100110100111100100110101001001000011110010110111121112112111211121211222122111121221212211111122222212121221122221222221111111111", "positions_angstrom": [[6.382, 0.824, 15.963], [8.493, 7.701, 10.704], [0.802, 8.969, 12.06], [9.033, 10.342, 12.747], [7.794, 5.746, 12.203], [1.683, 9.349, 5.948], [9.223, 6.739, 9.65], [3.358, 4.165, 8.544], [4.925, 0.256, 5.705], [9.401, 7.728, 13.091], [9.61, 0.079, 6.132], [5.833, 0.377, 8.172], [3.063, 1.878, 11.481], [0.012, 7.313, 8.824], [5.95, 8.423, 5.376], [5.747, 9.278, 8.442], [8.535, 2.068, 10.045], [1.808, 2.86, 11.754], [7.364, 8.308, 6.22], [5.282, 1.118, 13.335], [2.105, 6.207, 7.791], [10.046, 2.025, 10.706], [8.967, 1.576, 5.954], [6.728, 1.03, 12.603], [4.511, 8.769, 7.497], [5.318, 8.829, 9.911], [7.072, 8.589, 7.803], [4.584, 9.181, 5.903], [0.187, 1.701, 13.434], [2.635, 0.336, 11.771], [1.116, 0.447, 8.253], [4.294, 2.113, 12.52], [8.209, 4.13, 6.644], [3.106, 8.949, 5.225], [6.646, 5.804, 16.452], [2.838, 8.326, 10.813], [7.905, 0.596, 10.441], [6.981, 7.394, 13.891], [8.014, 2.541, 6.876], [8.266, 6.064, 8.545], [10.106, 9.194, 13.175], [0.682, 6.831, 7.419], [0.907, 7.991, 6.341], [5.117, 8.113, 15.709], [7.905, 7.422, 12.351], [1.533, 2.036, 8.238], [7.634, 10.408, 11.885], [8.243, 2.182, 8.448], [1.895, 5.448, 10.487], [2.145, 10.183, 7.26], [6.48, 2.259, 6.468], [1.903, 9.638, 11.026], [10.131, 0.107, 7.69], [10.202, 5.732, 6.763], [5.7, 1.739, 14.783], [7.892, 6.78, 6.051], [8.597, 5.654, 6.995], [3.987, 2.076, 7.278], [8.492, 9.428, 5.812], [9.762, 5.494, 10.556], [0.234, 2.597, 12.127], [4.024, 6.454, 9.43], [7.925, 3.441, 10.741], [5.31, 1.259, 6.909], [0.48, 10.253, 5.254], [3.534, 1.987, 9.934], [3.064, 2.584, 8.476], [1.231, 10.225, 9.698], [4.968, 7.173, 11.836], [2.675, 5.5, 9.111], [4.332, 7.638, 10.452], [8.746, 4.635, 11.512], [3.58, 2.464, 18.904], [7.008, 8.93, 12.112], [1.938, 9.305, 20.962], [3.758, 0.043, 19.083], [7.186, 7.744, 15.935], [7.152, 7.852, 18.109], [8.937, 9.305, 20.96], [5.044, 8.189, 13.571], [0.001, 4.099, 17.338], [3.688, 8.979, 22.774], [1.586, 2.777, 17.463], [3.522, 5.25, 19.054], [1.902, 10.405, 17.072], [1.934, 1.332, 20.76], [2.008, 1.14, 18.639], [0.207, 5.388, 19.137], [9.112, 7.989, 16.46], [5.437, 4.053, 20.96], [3.976, 4.977, 15.948], [8.938, 4.057, 20.964], [2.599, 6.254, 15.292], [7.248, 10.077, 15.444], [3.687, 1.286, 22.714], [0.186, 6.538, 22.725], [3.689, 10.418, 21.244], [9.06, 3.101, 18.448], [7.188, 6.537, 22.72], [1.938, 4.057, 20.959], [0.206, 8.009, 18.522], [7.112, 0.417, 19.133], [3.637, 7.718, 18.543], [5.361, 1.549, 18.691], [0.19, 3.727, 22.773], [1.933, 7.825, 16.471], [5.437, 7.833, 22.35], [0.186, 10.42, 21.245], [7.488, 4.125, 17.207], [7.186, 3.727, 22.775], [0.176, 0.391, 19.19], [0.186, 8.981, 22.773], [8.935, 1.333, 20.763], [1.708, 5.336, 17.087], [3.38, 3.979, 17.557], [7.343, 5.278, 19.054], [0.118, 9.584, 14.637], [8.878, 1.152, 18.551], [8.917, 6.884, 18.565], [8.937, 7.833, 22.351], [8.938, 6.584, 20.766], [3.689, 6.537, 22.722], [5.437, 2.582, 22.35], [5.435, 1.332, 20.764], [0.187, 1.287, 22.716], [1.843, 6.765, 18.615], [7.186, 8.978, 22.774], [5.144, 0.474, 16.956], [5.435, 6.58, 20.766], [9.308, 3.342, 15.895], [8.937, 2.582, 22.349], [1.936, 7.834, 22.354], [5.566, 3.477, 17.826], [9.68, 0.369, 16.855], [0.188, 5.172, 21.251], [5.438, 9.304, 20.958], [3.688, 5.171, 21.249], [7.188, 1.286, 22.721], [0.262, 9.126, 16.651], [7.188, 5.169, 21.248], [1.936, 6.584, 20.769], [1.938, 2.582, 22.346], [7.189, 10.42, 21.247], [3.687, 3.728, 22.774], [1.436, 6.526, 12.238], [9.264, 1.324, 14.953], [4.69, 10.129, 13.513], [7.335, 1.844, 16.845], [3.173, 7.417, 13.739], [9.847, 3.94, 12.487], [9.092, 5.526, 17.145], [3.728, 9.243, 17.088], [1.341, 5.511, 14.071], [5.488, 6.445, 18.464]]}, "structure_after_r2SCAN": {"cell_angstrom": [10.5, 10.5, 28.0], "elements": "Si O O O O Si Si O O O Si O Si O O Si Si O Si Si O O O O O O O Si O O Si O O O O O O O Si O Si Si O O Si O Si O O O O Si O O O O Si O O O Si O O Si O O Si O O Si Si Si O O O O Hf O O Hf Hf O O O O O Hf O O O O O Hf O O O Hf O O O O O O Hf O O Hf Hf Hf O O O O O Hf O O Hf Hf Hf O O Hf O O Hf O O O O Hf Hf O O Hf O Hf O Hf Hf O Hf Hf O Dy Gd O O O O O Dy O Gd", "tags": "1111101001001000110101010100110100111100100110101001001000011110010110111121112112111211121211222122111121221212211111122222212121221122221222221111111111", "positions_angstrom": [[6.243, 0.66, 15.901], [8.453, 7.693, 10.678], [0.756, 8.878, 12.011], [9.009, 10.253, 12.664], [7.717, 5.7, 12.132], [1.683, 9.349, 5.948], [9.217, 6.742, 9.644], [3.358, 4.165, 8.544], [4.925, 0.256, 5.705], [9.336, 7.631, 13.042], [9.61, 0.079, 6.132], [5.833, 0.377, 8.172], [3.012, 1.84, 11.468], [0.012, 7.313, 8.824], [5.95, 8.423, 5.376], [5.747, 9.278, 8.442], [8.498, 2.037, 10.038], [1.77, 2.838, 11.751], [7.364, 8.308, 6.22], [5.232, 1.037, 13.292], [2.105, 6.207, 7.791], [10.01, 1.981, 10.69], [8.967, 1.576, 5.954], [6.723, 0.96, 12.637], [4.511, 8.769, 7.497], [5.311, 8.825, 9.906], [7.072, 8.589, 7.803], [4.584, 9.181, 5.903], [0.125, 1.651, 13.406], [2.541, 0.315, 11.78], [1.116, 0.447, 8.253], [4.27, 2.05, 12.478], [8.209, 4.13, 6.644], [3.106, 8.949, 5.225], [6.556, 5.604, 16.26], [2.834, 8.328, 10.783], [7.835, 0.578, 10.421], [6.883, 7.307, 13.819], [8.014, 2.541, 6.876], [8.266, 6.064, 8.545], [10.052, 9.089, 13.117], [0.682, 6.831, 7.419], [0.907, 7.991, 6.341], [5.002, 7.954, 15.646], [7.821, 7.37, 12.306], [1.533, 2.036, 8.238], [7.589, 10.347, 11.846], [8.243, 2.182, 8.448], [1.878, 5.428, 10.471], [2.145, 10.183, 7.26], [6.48, 2.259, 6.468], [1.86, 9.599, 11.012], [10.131, 0.107, 7.69], [10.202, 5.732, 6.763], [5.593, 1.645, 14.758], [7.892, 6.78, 6.051], [8.597, 5.654, 6.995], [3.987, 2.076, 7.278], [8.492, 9.428, 5.812], [9.75, 5.496, 10.565], [0.195, 2.558, 12.109], [4.019, 6.455, 9.408], [7.886, 3.409, 10.723], [5.31, 1.259, 6.909], [0.48, 10.253, 5.254], [3.502, 1.951, 9.928], [3.064, 2.584, 8.476], [1.202, 10.199, 9.684], [4.944, 7.124, 11.807], [2.675, 5.5, 9.111], [4.315, 7.632, 10.435], [8.706, 4.606, 11.482], [3.403, 2.289, 18.752], [6.952, 8.881, 12.078], [1.746, 9.125, 20.814], [3.57, -0.121, 18.96], [7.065, 7.562, 15.857], [6.975, 7.621, 17.985], [8.745, 9.125, 20.812], [4.945, 8.107, 13.541], [-0.163, 3.941, 17.207], [3.496, 8.798, 22.626], [1.398, 2.593, 17.319], [3.288, 5.034, 18.94], [1.749, 10.234, 16.973], [1.742, 1.152, 20.612], [1.823, 0.978, 18.511], [0.048, 5.187, 19.001], [8.961, 7.852, 16.382], [5.245, 3.873, 20.812], [3.905, 4.986, 16.014], [8.746, 3.876, 20.816], [2.502, 6.154, 15.224], [7.093, 9.92, 15.348], [3.495, 1.106, 22.566], [-0.006, 6.358, 22.577], [3.497, 10.237, 21.096], [8.949, 2.918, 18.316], [6.996, 6.356, 22.572], [1.746, 3.876, 20.811], [0.037, 7.808, 18.421], [6.928, 0.248, 19.008], [3.444, 7.509, 18.417], [5.19, 1.399, 18.576], [-0.002, 3.547, 22.626], [1.754, 7.666, 16.378], [5.245, 7.652, 22.202], [-0.006, 10.239, 21.097], [7.359, 3.954, 17.061], [6.994, 3.547, 22.628], [-0.003, 0.19, 19.048], [-0.006, 8.8, 22.625], [8.743, 1.153, 20.616], [1.543, 5.151, 16.937], [3.181, 3.792, 17.432], [7.188, 5.082, 18.91], [0.036, 9.452, 14.59], [8.702, 0.987, 18.434], [8.742, 6.702, 18.464], [8.745, 7.653, 22.203], [8.746, 6.404, 20.618], [3.497, 6.356, 22.574], [5.245, 2.401, 22.202], [5.243, 1.152, 20.616], [-0.005, 1.106, 22.569], [1.664, 6.569, 18.492], [6.994, 8.798, 22.627], [4.988, 0.304, 16.863], [5.243, 6.4, 20.619], [9.077, 3.218, 15.779], [8.745, 2.401, 22.202], [1.744, 7.654, 22.206], [5.405, 3.324, 17.708], [9.508, 0.21, 16.745], [-0.004, 4.991, 21.103], [5.246, 9.123, 20.81], [3.496, 4.99, 21.101], [6.996, 1.105, 22.573], [0.105, 8.982, 16.597], [6.996, 4.988, 21.1], [1.744, 6.404, 20.621], [1.746, 2.401, 22.198], [6.997, 10.239, 21.099], [3.495, 3.547, 22.626], [1.308, 6.449, 12.2], [9.096, 1.187, 14.832], [4.629, 10.046, 13.434], [7.194, 1.668, 16.796], [3.076, 7.333, 13.682], [9.807, 3.904, 12.45], [8.947, 5.368, 17.045], [3.571, 9.078, 17.016], [1.297, 5.373, 13.983], [5.274, 6.156, 18.224]]}, "notes_on_the_results": {"known_limit": "Where our DFT code holds a lanthanide's 4f shell in the core, it uses pslibrary's PAW files with an added f projector. That projector was set by agreement with VASP, so a repeat in VASP isn't wholly independent. "}, "run_times": ["melt and quench of 2 cells with the learned potential PET-MAD, 64 runs (154 atoms): 1,922 to 4,210 s each on 4 vCPUs (AMD EPYC, Intel Xeon).", "r²SCAN relaxation in VASP, 128 runs (154 atoms): 624 to 10,352 s each on 16 vCPUs (AMD EPYC, Intel Xeon).", "HSE06 single point in VASP, 4 runs (154 atoms): 999 to 1,909 s each on 16 vCPUs (AMD EPYC, Intel Xeon)."]}